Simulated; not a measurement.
{"formula": "Al0.25Ga0.75N", "space_group": "P6_3mc", "property": "random alloy", "of": {"alloy": "Al1-xGaxN", "x": 0.75}, "method": {"name": "r²SCAN on a special quasirandom cell of 120 atoms, at 0 K and without the entropy of mixing; the gap is HSE06's without spin–orbit coupling, self-consistent on one k-point, plus what a dense mesh adds in the end members, and with degenerate band edges averaged", "program": "The DFT code, and icet 4.0 for the arrangement", "known_error": "In our tests on 14 alloys of tetrahedral semiconductors, the gap (with spin–orbit coupling, where that was calculated) was on average 0.2 eV narrower than the measured one (mostly at low temperature); two nitrides' bowing was on average 0.4 eV too small; and six alloys' interaction parameters lay on average 0.03 eV from those fitted to phase diagrams, usually above."}, "notes": ["The distances are means over each shared site's 4 nearest atoms.", "The formation energy is relative to α-Ga, fcc Al and N₂ molecules."], "structure": {"cell": {"a": 3.163, "c": 5.138}, "sites": [[{"Al": 0.25, "Ga": 0.75}, "2b", "1/3", "2/3", 0], ["N", "2b", "1/3", "2/3", 0.3775]], "relaxed_in": "r²SCAN", "starting_structure": "one between the relaxed AlN and GaN, both begun in the structure of AlN, which is a measured one from the Crystallography Open Database"}, "values": {"band_gap_eV": 3.74, "band_gap_with_spin_orbit_eV": 3.74, "gap_type": "direct", "valence_top_at": "Γ", "conduction_bottom_at": "Γ", "bowing_at_this_x_eV": 0.29, "end_members_gaps_in_this_structure_eV": {"AlN": 5.6, "GaN": 3.2}, "mixing_energy_meV_per_atom": 3.0, "interaction_parameter_eV_per_shared_site": 0.032, "formation_energy_eV_per_atom": -0.895, "density_g_per_cm3": 5.45, "volume_Å3_per_atom": 11.13, "volume_above_vegards_law_percent": 0.0, "mean_nearest_neighbour_distances_Å": {"Al–N": 1.9, "Ga–N": 1.95}}, "measured": ["Measured on AlGa3N4 (alloy, P63mc): band gap 3.95 eV (film, 106 nm, 300 K, spectroscopic ellipsometry).", "Measured on Al0.25Ga0.75N (alloy, amorphous): optical gap 4.1 eV (film, from transmission cutoff near 300 nm, UV-visible transmission).", "Measured on Al0.25Ga0.75N (alloy): optical gap 4.2 eV (film, nanostructure, 10 K, approximate absorption edge, waveguide layer in GaN quantum dot heterostructure, photoluminescence excitation)."], "ground_state": {"method": "r²SCAN", "program": "dft", "energy_above_hull_meV_per_atom": 3}, "notes_on_the_results": {"notes": ["The structure is the supercell's average, in AlN's symmetry, and the atoms lie up to 0.07 Å from its sites. A learned potential took the relaxation's first steps, and DFT finished it.", "Another structure of this formula, one from the Materials Project in space group Pm, lies 1 meV per atom above the crystal, which counts as a tie, and has nearly the same volume."]}, "run_times": {"this_property": ["r²SCAN single point, 6 runs (4 atoms): from 3 s (240 k-points) to 11 s (320 k-points, spin-polarised) on 4 vCPUs, summing to 37 s.", "r²SCAN relaxation, 2 runs (4 atoms): 9 s (245 k-points, 3 steps) and 13 s (320 k-points, 4 steps) on 4 vCPUs (Intel Xeon).", "r²SCAN relaxation (120 atoms, 2×2×2 k-mesh, 4 steps): 3.9 min on 16 vCPUs (AMD EPYC).", "r²SCAN single point with band energies, 6 runs (4 atoms): from 1 s (30 k-points, bands at 1 k-point) to 8 s (320 k-points, bands at 129 k-points) on 4 vCPUs, summing to 21 s.", "r²SCAN single point with band energies (120 atoms, 1 k-point, bands at 1 k-point): 21 s on 16 vCPUs (AMD EPYC).", "The learned potential PET-MAD, relaxations of the shaken end members, with the choice of their supercell (120 atoms): 29 s on 4 vCPUs (Intel Xeon).", "HSE06 single point with band energies, 4 runs (4 atoms, bands at 1 k-point): from 4 s (30 k-points) to 8 s (245 k-points) on 16 vCPUs (AMD EPYC), summing to 26 s.", "icet and the learned potential PET-MAD, search for a special quasirandom structure, and its relaxation to start DFT from (120 atoms): 21 s on 4 vCPUs (AMD EPYC).", "r²SCAN+SOC single point with band energies, 2 runs (4 atoms, 30 k-points, bands at 1 k-point): 3 to 9 s each on 4 vCPUs.", "HSE06 single point with unfolded bands (120 atoms, 1 k-point, bands at 1 k-point): 11 min on 16 vCPUs (Intel Xeon).", "Together these used 4.3 vCPU-hours.", "Its runs, timed or not, include those on its pure end members."]}}